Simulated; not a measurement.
{"fragment": "Al(CH3)F", "formula": "AlCH3F", "face": "Pt(111)", "about": "Part of a network of reactions for the thermal atomic layer deposition of Pt on itself. The slab was cut from the crystal at rev-vdW-DF2's lattice (a = 3.954 Å), and is 6.8 Å thick, with its lowest 50% of atoms held. In rev-vdW-DF2's tests of this slab with Cl, CO and an adatom, a finer k-mesh than the energies' moved an energy of adsorption by up to 0.02 eV (1.5%), a wider cell (where the site was the same) by 0.03 eV (1.7%), and more held layers by 0.04 eV (2.7%), where the percentages are of those energies' mean size.", "method": "Plane-wave PAW DFT. rev-vdW-DF2 made the structures and vibrations, from starts that learned potentials proposed, and r²SCAN+rVV10, optB88-vdW and RPBE are single points on those structures. optB88-vdW is close kin to rev-vdW-DF2, so their agreement shows little, and RPBE has no dispersion, so it binds large fragments too weakly. A star marks what is adsorbed. Each fragment is alone in its cell on a clean face, where a film that grows is crowded and rough. Energies are electronic, with no zero-point energy unless they say so. The slab is Pt76, with its lowest 38 atoms held, in a cell of 1.29 nm² by 25 Å, with a dipole correction. Its k-mesh is 2×2 shifted for structures and 3×3 shifted for energies, which are extrapolated from a Gaussian smearing of 0.2 eV. Each energy had a search for lower electronic states. rev-vdW-DF2's also tested for a magnet, and the other methods have spin only where it found one. Free molecules and solids were relaxed in rev-vdW-DF2 too, in cells and meshes of their own, and each method has one cutoff for them and the slab. Atoms count as bonded within 1.22 times the sum of their covalent radii plus 0.1 Å, and hollows of different stacking aren't told apart. Wavenumbers are with the slab held still, so by the reduced mass the stretch of a bond to one of its atoms is too low, by up to about half where that atom is much the lighter.", "search": "The learned potential PET-MAD relaxed 112 starts, which were made by docking it at random sites. It then tried 64 changes to the lowest. Another learned potential relaxed 144 more starts. DFT relaxed 5 of the proposed structures.", "known_errors": ["Against 9 binding energies of H, O and small molecules on Ru, Rh and Ir, derived from measurements, the mean absolute error was 0.33 eV (29% of the mean size) in rev-vdW-DF2, 0.49 (43%) in r²SCAN+rVV10, 0.33 (29%) in optB88-vdW and 0.29 (25%) in RPBE. In rev-vdW-DF2, all of them were too strong. RPBE's error is mostly that of NH₃ and two alkanes, which it binds too weakly or not at all. In rev-vdW-DF2, 7 differences between them of over 0.2 eV (0.61 on average) were 25% off, and 100% had the right sign. So rev-vdW-DF2 missed our pass mark (0.2 eV and 25%, with differences under 50% off and 85% right in sign). Trends between faces are barely tested. No measured case had a halogen, a precursor or a large ligand, or was on Mo or a compound.", "In all 26 whole reactions that were checked against tabulated enthalpies (of metal halides, carbonyls and RuO₄), all four methods put the way from the gaseous precursor to the film too far uphill, by a mean 1.6 to 1.9 eV a molecule (47% to 57% of the mean size). Their spread doesn't show this error, and how it's shared among the steps is unknown.", "A random 75 early fragments were searched again, about three times as hard and from another seed. In rev-vdW-DF2 that found a state over 0.1 eV lower (3% of a mean formation energy) in 6 of them, by at most 0.8 eV. The larger ones among them had had about 50 to 65 starts on PET-MAD, where later ones have 112."], "first_starts_that_became_something_else_on_PET-MAD": {"AlF* + CH3*": 6}, "formation_energy_eV": {"reaction": "Al(solid) + CH4(g) + HF(g) → Al(CH3)F* + H2(g)", "rev-vdW-DF2": -3.12, "r²SCAN+rVV10": -3.45, "optB88-vdW": -3.3, "RPBE": -2.23, "range": "1.22 eV, 40% of their mean size (0.33 eV without RPBE)", "signs": "agree"}, "in_rev-vdW-DF2": {"bonded": "Al to 3 Pt; C to 1 Pt", "bonds_to_the_slab_Å": {"Al1–Pt(s)": [2.39, 2.39, 2.61], "C2–Pt(s)": [2.11]}, "own_bonds_Å": {"C2–H3": 1.1, "C2–H4": 1.1, "C2–H5": 1.1, "Al1–F6": 1.65}, "bader_charge_e": 1.32, "bader_charges_e": {"Al1": 2.23, "C2": -0.15, "H3": 0.05, "H4": 0.03, "H5": 0.03, "F6": -0.86}, "work_function_eV": {"clean": 5.95, "with_it": 5.89}, "d_band_centre_of_the_bonded_atoms_when_clean_eV": -2.18, "largest_move_of_a_slab_atom_Å": 0.33, "wavenumbers_cm-1": "75 88 99 120 148 181 234 269 466 762 782 843 1200 1382 1415 2928 3009 3025", "poses_and_their_eV_above_it_on_the_structures_mesh": [["Al to 3 Pt; C to 1 Pt", 0.0], ["Al to 3 Pt", 0.49]], "structure_Å": "Al1 0.00 0.00 1.86; C2 -2.64 -0.31 2.36; H3 -3.73 -0.43 2.40; H4 -2.18 -1.17 2.87; H5 -2.38 0.63 2.87; F6 0.21 0.03 3.50; Pt(s) -2.10 -0.25 0.32; Pt(s) 0.55 -1.44 0.04; Pt(s) 0.20 1.53 0.03"}, "doubts": ["Some of these results are doubtful; see the notes after them."], "notes_on_the_results": {"doubts": ["It is 0.49 eV higher in rev-vdW-DF2 in the lowest pose found with no bond past the usual limit.", "In DFT 2 of its 5 starts didn't stay whole, and the lowest of those became AlF* + CH3*, so this minimum may be a high and short-lived one, whose energy is no guide to how strongly the face binds it."]}, "run_times": ["a search for a fragment's poses with the learned potential PET-MAD (82 atoms): 374 s on 16 vCPUs (AMD EPYC).", "relaxations with a learned potential, and not DFT (82 atoms): 24 s on one shared H100.", "rev-vdW-DF2 relaxation of a slab, 6 runs (76 to 82 atoms): 85 to 456 s each on 16 vCPUs (AMD EPYC, Intel Xeon).", "rev-vdW-DF2 single point on a slab, with a search for lower electronic states, 3 runs (76 to 82 atoms): 26 to 1,340 s each on 16 vCPUs (AMD EPYC, Intel Xeon).", "r²SCAN+rVV10 single point on a slab, with a search for lower electronic states, 2 runs (76 to 82 atoms): 201 to 242 s each on 16 vCPUs (AMD EPYC).", "optB88-vdW single point on a slab, with a search for lower electronic states, 2 runs (76 to 82 atoms): 106 to 121 s each on 16 vCPUs (AMD EPYC).", "RPBE single point on a slab, with a search for lower electronic states, 2 runs (76 to 82 atoms): 88 to 132 s each on 16 vCPUs (Intel Xeon).", "rev-vdW-DF2 force constants of an adsorbate by finite differences in the DFT code (82 atoms): 1,513 s on 16 vCPUs (Intel Xeon)."]}